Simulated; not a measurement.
{"formula": "Cs2CoO3", "space_group": "Cmce", "property": "electric field gradients and quadrupole couplings", "method": {"name": "r²SCAN+U (U = 2.3 eV on Co)", "program": "dft", "known_error": "In our tests on 74 crystals, none a known magnet or with a U, 83 quadrupole couplings lay typically 10% from the measured ones, but small ones can be far off, and in four salts with nearly degenerate d orbitals Fe's Mössbauer splittings were mostly 1.6 to 3 times too large."}, "notes": ["The gradients are for atoms at rest. Vzz is the tensor's principal value of largest size. A coupling is the size of eQVzz/h, for the isotope's tabulated quadrupole moment Q (Stone, IAEA, INDC(NDS)-0833, 2021). A site's number counts its element's sites in the structure's order.", "The gradients are those of the magnetic state, whose order, uneven filling of the orbitals or slight distortion can give a site a gradient or an asymmetry that the structure's symmetry forbids. Where it makes a site's atoms differ, the largest is given. An NQR line leaves out the hyperfine field of that order, which would split it.", "The remaining notes are on the crystal's structure and ground state.", "In our tests on oxides, the gap in r²SCAN with a U missed measured ones by 0.5 eV on average, and was about as often too wide as too narrow.", "r²SCAN+U can choose the wrong magnetic order, or give one to a crystal that really has none."], "caution": "Some of these results are doubtful; see the notes after them.", "structure": {"cell": {"a": 5.995, "b": 12.58, "c": 13.794}, "sites": [["Cs", "8f", 0, 0.0562, 0.1395], ["Cs", "8f", 0, 0.1377, 0.574], ["Co", "8f", 0, 0.2396, 0.3239], ["O", "8e", 0.25, 0.2659, 0.25], ["O", "8f", 0, 0.1044, 0.3563], ["O", "8f", 0, 0.1767, 0.9252]], "relaxed_in": "r²SCAN+U (U = 2.3 eV on Co)", "starting_structure": "a calculated one from the Materials Project"}, "values": {"sites": {"Cs1": {"Vzz_1e21_V_per_m2": 5.76, "asymmetry": 0.16, "isotope": "133Cs", "quadrupole_coupling_size_MHz": 0.477, "highest_NQR_line_MHz": 0.102}, "Cs2": {"Vzz_1e21_V_per_m2": 7.98, "asymmetry": 0.42, "isotope": "133Cs", "quadrupole_coupling_size_MHz": 0.662, "highest_NQR_line_MHz": 0.139}, "Co": {"Vzz_1e21_V_per_m2": -7.71, "asymmetry": 0.39, "Vzz_axis": "at 32° to its shortest bond (to O)", "isotope": "59Co", "quadrupole_coupling_size_MHz": 78.3, "highest_NQR_line_MHz": 16.5}, "O1": {"Vzz_1e21_V_per_m2": 7.98, "asymmetry": 0.21, "isotope": "17O", "quadrupole_coupling_size_MHz": 4.94, "highest_NQR_line_MHz": 1.47}, "O2": {"Vzz_1e21_V_per_m2": -3.05, "asymmetry": 0.68, "isotope": "17O", "quadrupole_coupling_size_MHz": 1.89, "highest_NQR_line_MHz": 0.527}, "O3": {"Vzz_1e21_V_per_m2": -2.85, "asymmetry": 0.83, "isotope": "17O", "quadrupole_coupling_size_MHz": 1.76, "highest_NQR_line_MHz": 0.479}}}, "ground_state": {"method": "r²SCAN+U", "program": "dft", "energy_above_hull_meV_per_atom": 0, "magnetic_order": "antiferromagnetic"}, "notes_on_the_results": {"notes": ["By Löwdin's projections, Co's d orbitals hold 6.92 electrons, and dxy + dx²−y² − (dxz + dyz)/2 − dz² is −0.11, with z along the axis of Vzz. These counts move charge from anions to cations, so they compare only between sites with like neighbours, and to about 0.03 electron. A positive imbalance makes Vzz more positive, but uneven p orbitals, which aren't counted, often outweigh it.", "Where the asymmetry is near 1, Vzz's sign and axis say little."]}, "run_times": {"this_property": ["r²SCAN+U single point with electric field gradients (48 atoms, 40 k-points, spin-polarised): 2.1 min on 16 vCPUs (AMD EPYC).", "r²SCAN+U single point (48 atoms, 40 k-points, spin-polarised): 3.0 min on 16 vCPUs (AMD EPYC).", "Together these used 82 vCPU-minutes."]}}